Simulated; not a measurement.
{"material": "amorphous Zr₀.₈Si₀.₂O₂ on 4H-SiC", "family": "amorphous insulators on GaN and silicon carbide", "design": {"channel": "4H-SiC", "host": "Zr", "guest": "Si", "share": 0.2, "nitrogen": 0}, "what": "one cell of amorphous Zr₀.₈Si₀.₂O₂", "formula": "Zr28O70Si7", "method": "Quenched from the melt with the learned potential PET-MAD, which also gave the vibrations, and relaxed with its cell in r²SCAN (our DFT code). The gap with vibrations is from one snapshot, so its difference from the gap at rest is noisy. A gap is at Γ. It passes over one filled level for every 20 anions, and up to as many empty ones that are spread over fewer than ten atoms. The optical permittivity is from r²SCAN in VASP.", "check_against_measurements": {"summary": "Barriers for holes were compared with 18 photoemission values from three groups, mostly of simple oxides on GaN. A change of insulator within one group's values was 0.63 eV off, against 1.03 eV for predicting no change, but among the metal oxides alone it was hardly better than predicting no change. Barriers for electrons failed the same check (1.6 eV off, no better than no change), and oxynitrides, the interface's own dipole and the other properties are unchecked.", "properties": {"barrier for holes": {"bar": "missed, with an error in a change of 0.63 eV, where 0.5 was allowed and predicting no change gives 1.03", "least_change_taken_as_resolved": "0.65 eV"}}, "failed": {"barrier for electrons": "an error in a change of 1.63 eV, against a bar of 0.50 and 1.60 for predicting no change"}}, "known_limit": "Against 12 measured cases on GaN and SiC, ten of this method's conduction edges were within about 0.8 eV, as often high as low. MgO's was about 3 eV too low, and that of an oxide of Al and Ti 1.5 eV too high. So a change in the barrier for electrons between insulators was no better than predicting none.", "caveats": ["By our own rule, a cell is partly crystallised if its cations' strongest Bragg peak is over half a perfect crystal's. Glassy ones have 0.15 to 0.4 of it, and some lie between.", "The hybrid's gaps of these glasses can miss those of real films by about 2 eV either way. Silica's is 9.9 eV against a measured 8.9 (Afanas'ev and Stesmans, 2000), and MgO's barriers on GaN are 2.3 eV for holes and 0.1 for electrons, against a measured 1.2 and 2.8 (Supardan and colleagues, 2019)."], "quench_ps": 14.4, "partly_crystallised": false, "density_g_cm3": 4.404, "optical_permittivity_zz": 3.775, "gap_ev": {"r2scan": 4.271, "hse06": 5.359, "dielectric_dependent_pbe0": 6.272, "dielectric_dependent_pbe0_with_vibrations": 6.117}, "cations": {"Si": {"anions_around": 4.0, "median_bond_angstrom": 1.636}, "Zr": {"anions_around": 6.286, "median_bond_angstrom": 2.117}}, "largest_force_left_ev_angstrom": 0.038, "structure_from_learned_potential": {"lattice_angstrom": [[11.295, 0.0, 0.0], [0.0, 11.295, 0.0], [0.0, 0.0, 11.295]], "sites_fractional": [["O", 0.2164, 0.2297, 0.0996], ["O", 0.0035, 0.3515, 0.0212], ["O", 0.3178, 0.6711, 0.8759], ["O", 0.0579, 0.1554, 0.2823], ["O", 0.6408, 0.8054, 0.8594], ["O", 0.4518, 0.342, 0.2843], ["O", 0.9915, 0.6593, 0.9508], ["Zr", 0.7054, 0.6425, 0.4659], ["Zr", 0.4123, 0.2304, 0.4245], ["O", 0.2898, 0.5861, 0.2767], ["Zr", 0.436, 0.6161, 0.1775], ["O", 0.1061, 0.1927, 0.839], ["O", 0.3542, 0.4641, 0.0803], ["Zr", 0.1877, 0.4895, 0.3697], ["Zr", 0.481, 0.5029, 0.5895], ["O", 0.219, 0.2934, 0.4036], ["Zr", 0.3995, 0.5077, 0.9083], ["O", 0.1716, 0.7912, 0.9837], ["O", 0.3173, 0.8645, 0.534], ["O", 0.6779, 0.836, 0.4258], ["Zr", 0.9366, 0.492, 0.9259], ["Zr", 0.8873, 0.0439, 0.9791], ["Zr", 0.5825, 0.9996, 0.8208], ["O", 0.5096, 0.1643, 0.0755], ["O", 0.8448, 0.8828, 0.0612], ["O", 0.2994, 0.4867, 0.5219], ["Zr", 0.142, 0.6608, 0.8445], ["O", 0.7136, 0.3436, 0.133], ["O", 0.7144, 0.0126, 0.9437], ["O", 0.1806, 0.9071, 0.7605], ["Si", 0.8356, 0.6262, 0.1869], ["O", 0.6593, 0.9293, 0.6678], ["O", 0.8161, 0.2757, 0.6507], ["O", 0.3629, 0.1342, 0.2496], ["Zr", 0.7584, 0.495, 0.7178], ["O", 0.8761, 0.1634, 0.1028], ["Si", 0.2289, 0.4594, 0.6491], ["O", 0.8304, 0.5208, 0.5467], ["O", 0.5499, 0.3977, 0.9109], ["Si", 0.5796, 0.8366, 0.3202], ["O", 0.1461, 0.4868, 0.8972], ["O", 0.6034, 0.4019, 0.6824], ["O", 0.8804, 0.1371, 0.8168], ["Zr", 0.0097, 0.8091, 0.0596], ["Zr", 0.6367, 0.3829, 0.2999], ["Zr", 0.4621, 0.0122, 0.1475], ["Si", 0.3367, 0.9435, 0.4167], ["O", 0.3742, 0.0669, 0.4879], ["O", 0.5084, 0.9386, 0.9832], ["O", 0.9918, 0.2369, 0.4888], ["Zr", 0.9775, 0.6211, 0.59], ["O", 0.7824, 0.584, 0.3122], ["Zr", 0.7853, 0.223, 0.4788], ["Zr", 0.0503, 0.1954, 0.6692], ["O", 0.8615, 0.5053, 0.1053], ["O", 0.0223, 0.7517, 0.7214], ["O", 0.6171, 0.9056, 0.1964], ["O", 0.1632, 0.5838, 0.6763], ["O", 0.0757, 0.587, 0.4515], ["O", 0.5469, 0.7003, 0.3033], ["O", 0.9538, 0.7052, 0.1938], ["O", 0.3496, 0.3047, 0.9118], ["Zr", 0.3444, 0.8385, 0.9585], ["Si", 0.0352, 0.8931, 0.7512], ["O", 0.3469, 0.4387, 0.7327], ["O", 0.7133, 0.6634, 0.6623], ["O", 0.8728, 0.7522, 0.5152], ["O", 0.4971, 0.5925, 0.7539], ["O", 0.4335, 0.1034, 0.7564], ["O", 0.3022, 0.988, 0.0665], ["Si", 0.7806, 0.2338, 0.7866], ["Zr", 0.4797, 0.28, 0.7667], ["O", 0.7966, 0.3542, 0.8626], ["O", 0.6084, 0.2324, 0.4184], ["O", 0.4293, 0.8763, 0.7737], ["O", 0.8053, 0.0543, 0.467], ["O", 0.4033, 0.778, 0.1105], ["O", 0.0454, 0.3825, 0.2976], ["Zr", 0.3895, 0.2823, 0.1195], ["O", 0.5772, 0.5057, 0.1863], ["O", 0.5186, 0.6084, 0.0001], ["Zr", 0.6613, 0.4905, 0.0206], ["O", 0.1792, 0.1008, 0.6211], ["Zr", 0.6772, 0.8377, 0.0277], ["O", 0.4331, 0.2957, 0.5848], ["O", 0.8117, 0.3203, 0.337], ["O", 0.7287, 0.6812, 0.1049], ["O", 0.5255, 0.6732, 0.5426], ["O", 0.9821, 0.9139, 0.8825], ["Zr", 0.1796, 0.062, 0.1894], ["Zr", 0.3106, 0.9886, 0.6652], ["Zr", 0.8035, 0.9106, 0.5622], ["Zr", 0.1672, 0.3089, 0.945], ["O", 0.0515, 0.9822, 0.0989], ["Si", 0.0783, 0.2608, 0.3741], ["O", 0.7643, 0.5651, 0.8899], ["O", 0.9595, 0.9676, 0.653], ["O", 0.6052, 0.4836, 0.451], ["O", 0.458, 0.9172, 0.3388], ["O", 0.6441, 0.1821, 0.7871], ["Zr", 0.5567, 0.7468, 0.7089], ["O", 0.2294, 0.9527, 0.3246], ["Zr", 0.893, 0.3197, 0.1685], ["O", 0.9428, 0.514, 0.7452], ["O", 0.1371, 0.3519, 0.6525]]}, "structure_after_r2scan": {"lattice_angstrom": [[10.965, -0.126, -0.172], [-0.126, 11.712, 0.046], [-0.172, 0.046, 11.369]], "sites_fractional": [["O", 0.2189, 0.2152, 0.0882], ["O", 0.9993, 0.3512, 0.0224], ["O", 0.3279, 0.6673, 0.8656], ["O", 0.0695, 0.1502, 0.2811], ["O", 0.6248, 0.787, 0.8651], ["O", 0.4531, 0.3321, 0.2853], ["O", 0.0026, 0.6501, 0.9637], ["Zr", 0.6981, 0.6554, 0.4602], ["Zr", 0.4105, 0.229, 0.4306], ["O", 0.2757, 0.5802, 0.2662], ["Zr", 0.4303, 0.6112, 0.1791], ["O", 0.1014, 0.2101, 0.8262], ["O", 0.348, 0.4449, 0.0781], ["Zr", 0.1778, 0.4868, 0.3683], ["Zr", 0.4901, 0.5017, 0.586], ["O", 0.2233, 0.2984, 0.401], ["Zr", 0.39, 0.4984, 0.911], ["O", 0.1726, 0.7919, 0.9642], ["O", 0.3193, 0.8731, 0.5382], ["O", 0.6774, 0.8357, 0.4187], ["Zr", 0.9372, 0.4931, 0.9335], ["Zr", 0.8863, 0.036, 0.9976], ["Zr", 0.5789, 0.0059, 0.8204], ["O", 0.5072, 0.1622, 0.0642], ["O", 0.8435, 0.8692, 0.0666], ["O", 0.301, 0.4948, 0.5155], ["Zr", 0.1413, 0.6545, 0.8425], ["O", 0.7, 0.3447, 0.1339], ["O", 0.7128, 0.9954, 0.9472], ["O", 0.1759, 0.935, 0.7657], ["Si", 0.8392, 0.6254, 0.1913], ["O", 0.6459, 0.9422, 0.6741], ["O", 0.846, 0.2298, 0.6536], ["O", 0.3688, 0.1299, 0.246], ["Zr", 0.738, 0.5041, 0.7392], ["O", 0.8678, 0.1585, 0.1161], ["Si", 0.232, 0.4739, 0.6419], ["O", 0.802, 0.5495, 0.5741], ["O", 0.5533, 0.4047, 0.9048], ["Si", 0.5744, 0.8361, 0.3145], ["O", 0.1606, 0.4841, 0.8975], ["O", 0.6128, 0.3876, 0.6726], ["O", 0.8768, 0.1415, 0.859], ["Zr", 0.0122, 0.8047, 0.0562], ["Zr", 0.636, 0.383, 0.3101], ["Zr", 0.4678, 0.0151, 0.1428], ["Si", 0.3383, 0.9455, 0.4187], ["O", 0.3817, 0.0669, 0.4834], ["O", 0.5055, 0.9383, 0.9825], ["O", 0.9927, 0.235, 0.4763], ["Zr", 0.9744, 0.6314, 0.593], ["O", 0.7887, 0.5931, 0.3196], ["Zr", 0.7879, 0.2054, 0.479], ["Zr", 0.0595, 0.2119, 0.655], ["O", 0.8612, 0.5041, 0.117], ["O", 0.0338, 0.7591, 0.7266], ["O", 0.615, 0.9015, 0.1935], ["O", 0.1646, 0.5907, 0.6722], ["O", 0.0588, 0.5634, 0.4579], ["O", 0.5411, 0.7024, 0.3029], ["O", 0.9622, 0.7028, 0.1919], ["O", 0.3466, 0.3075, 0.8955], ["Zr", 0.3501, 0.8322, 0.95], ["Si", 0.0316, 0.896, 0.7608], ["O", 0.3575, 0.4613, 0.7259], ["O", 0.721, 0.7457, 0.6335], ["O", 0.8927, 0.759, 0.5041], ["O", 0.5696, 0.5864, 0.7373], ["O", 0.4311, 0.1092, 0.757], ["O", 0.3041, 0.9723, 0.0762], ["Si", 0.7924, 0.2288, 0.789], ["Zr", 0.483, 0.2815, 0.7652], ["O", 0.8107, 0.3591, 0.8355], ["O", 0.6063, 0.2387, 0.4327], ["O", 0.4261, 0.8839, 0.7718], ["O", 0.7908, 0.0453, 0.4674], ["O", 0.4109, 0.7627, 0.098], ["O", 0.0427, 0.3713, 0.2878], ["Zr", 0.3927, 0.2742, 0.1218], ["O", 0.5735, 0.5062, 0.1998], ["O", 0.5091, 0.5946, 0.007], ["Zr", 0.6552, 0.4934, 0.0363], ["O", 0.1834, 0.1122, 0.6091], ["Zr", 0.6693, 0.8291, 0.0275], ["O", 0.4216, 0.2974, 0.5886], ["O", 0.8074, 0.3103, 0.3359], ["O", 0.725, 0.6747, 0.1086], ["O", 0.5161, 0.6695, 0.5421], ["O", 0.9727, 0.9073, 0.8887], ["Zr", 0.1838, 0.0556, 0.1898], ["Zr", 0.3074, 0.9979, 0.6646], ["Zr", 0.7996, 0.8988, 0.566], ["Zr", 0.1646, 0.3096, 0.9451], ["O", 0.0497, 0.9753, 0.1001], ["Si", 0.0824, 0.2565, 0.3655], ["O", 0.7649, 0.558, 0.9077], ["O", 0.947, 0.9611, 0.6626], ["O", 0.6007, 0.4898, 0.4454], ["O", 0.4553, 0.9149, 0.3368], ["O", 0.6483, 0.185, 0.791], ["Zr", 0.5576, 0.7619, 0.6991], ["O", 0.2241, 0.9528, 0.3285], ["Zr", 0.884, 0.3145, 0.1672], ["O", 0.9423, 0.5407, 0.7585], ["O", 0.1405, 0.3661, 0.6412]]}, "run_times": ["r²SCAN and HSE06 on the channel's crystal in our DFT code (8 atoms): 8 s on 16 vCPUs (Intel Xeon).", "melt, quench and vibrations of the glass with PET-MAD, 6 runs (105 atoms): 1,976 to 2,163 s each on 4 vCPUs (AMD EPYC).", "r²SCAN relaxation of the glass in our DFT code, 6 runs (105 atoms): 172 to 545 s each on 16 vCPUs (AMD EPYC, Intel Xeon).", "levels of the glass in our DFT code, once with HSE06 and twice with dielectric-dependent PBE0, 6 runs (105 atoms): 219 to 463 s each on 16 vCPUs (AMD EPYC, Intel Xeon).", "melt and quench of the insulator on the channel with PET-MAD, 10 runs (270 atoms): 1,200 to 1,370 s each on 16 vCPUs (AMD EPYC).", "r²SCAN relaxation of the stack in our DFT code, 10 runs (366 atoms): 164 to 608 s each on 16 vCPUs (AMD EPYC, Intel Xeon)."]}